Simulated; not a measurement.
{"formula": "In2BP3O12", "space_group": "P6_3/m", "property": "relaxed structure and ground state", "method": {"name": "revPBE+D3", "program": "dft", "in_general": "The crystal is relaxed with density functional theory in a plane-wave PAW code, using revPBE+D3, with spin. That is revPBE, a GGA functional, with the D3(BJ) correction for dispersion forces. DFT starts from a learned potential's guess (PET-MAD or PET-OMat) where that lies near the starting structure, and from the starting structure too where the guess goes far. A few collinear magnetic orders are tried wherever a moment survives, and the relaxation keeps the starting symmetry unless such an order lowers it. All this is at 0 K, for perfectly ordered crystals, without zero-point energy, spin–orbit coupling or a Hubbard U."}, "structure": {"cell": {"a": 8.204, "c": 7.859}, "sites": [["In", "4f", "1/3", "2/3", 0.0441], ["B", "2a", 0, 0, 0.25], ["P", "6h", 0.3502, 0.0436, 0.25], ["O", "6h", 0.067, 0.1905, 0.25], ["O", "6h", 0.1192, 0.5161, 0.25], ["O", "12i", 0.1569, 0.7422, 0.5858]], "relaxed_in": "revPBE+D3", "starting_structure": "a measured one from the Crystallography Open Database", "before_relaxation": {"space_group": "P6_3/m", "cell": {"a": 8.17, "c": 7.737}, "sites": [["In", "4f", "1/3", "2/3", 0.0442], ["B", "2a", 0, 0, 0.25], ["P", "6h", 0.3506, 0.0417, 0.25], ["O", "6h", 0.0611, 0.188, 0.25], ["O", "6h", 0.1251, 0.5137, 0.25], ["O", "12i", 0.1539, 0.7338, 0.5866]]}}, "values": {"volume_Å3_per_atom": 12.72, "density_g_per_cm3": 3.81, "formation_energy_eV_per_atom": -2.006, "band_gap_eV": 4.04, "least_direct_gap_eV": 4.04, "magnetic_order": "none"}, "measured": ["Measured at an unlisted temperature: a = 8.170 Å and c = 7.737 Å (Zhang et al., Journal of Solid State Chemistry, 2010; COD 1563587). The relaxed volume is 2.4% larger. In the measured cell, the relaxed fractional coordinates put every atom within 0.07 Å of its measured place."], "notes_on_the_results": {"notes": ["Relaxed In₂BP₃O₁₂: space group P6_3/m, 36 atoms in the primitive cell, 12.72 Å³ per atom, 3.81 g/cm³", "Neighbours: In has 6 O (3 at 2.10 and 3 at 2.25 Å) [InO₆ octahedron, angles 74 to 98°]. B has 3 O at 1.37 Å. P has 4 O (2 at 1.52, 1 at 1.56 and 1 at 1.61 Å). O1 has 1 B at 1.37 Å and 1 P at 1.61 Å (B–O–P 131°). O2 has 1 P at 1.56 Å and 2 In at 2.25 Å. O3 has 1 P at 1.52 Å and 1 In at 2.10 Å (P–O–In 139°). The shortest In–In distance is 3.24 Å.", "Formation energy: −2.006 eV per atom, from fcc In (space group Fm-3m, not its usual form), α-rhombohedral B (space group R-3m), black P (space group Cmce; measured enthalpies usually start from red P or else from white P, which lies higher) and O₂ molecules.", "Magnetism: no moments survive from a start with parallel spins.", "Band gap (revPBE+D3): 4.04 eV, direct, at Γ."]}, "run_times": {"this_calculation": ["The learned potential PET-MAD, first guess at the structure, which DFT may not use (36 atoms): 11 s on 4 vCPUs (AMD EPYC).", "revPBE+D3 single point, 2 runs (36 atoms): 10 s (5×5×5 k-mesh) and 13 s (3×3×3 k-mesh, spin-polarised) on 4 vCPUs (AMD EPYC).", "revPBE+D3 relaxation (36 atoms, 3×3×3 k-mesh, 8 steps): 12 s on 16 vCPUs (AMD EPYC).", "revPBE+D3 single point with band energies (36 atoms, 3×3×3 k-mesh, bands at 48 k-points): 10 s on 16 vCPUs (AMD EPYC).", "revPBE+D3 single point with band energies (36 atoms, 3×3×3 k-mesh, bands at 3 k-points): 6 s on 4 vCPUs (AMD EPYC).", "s-dftd3, D3 dispersion energies at several volumes (36 atoms): 1 s on 4 vCPUs (AMD EPYC).", "Together these used 8.6 vCPU-minutes."]}}